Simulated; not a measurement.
{"formula": "RaLaCl4", "space_group": "C2/c", "property": "band gap", "method": {"name": "HSE06, without phonons or spin–orbit coupling, but for the values that name the coupling", "program": "dft", "known_error": "In our tests HSE06 closed several narrow gaps, of up to 0.3 eV, and an optical one of 0.75 eV. A zero can also be false where the real crystal has a lower symmetry."}, "notes": ["The calculation keeps the crystal's symmetry, so it could miss a gap that needs orbitals or charges to order, or atoms to pair.", "The remaining notes are on the crystal's structure and ground state.", "Nearly all the compounds of Ra from which the hull is built are copies of like elements' compounds, so a missing competing phase is likelier than usual."], "caution": "The crystal's structure or ground state is in some doubt; see the notes after the results.", "values": {"band_gap_eV": 0.0, "band_gap_with_spin_orbit_eV": 0.0}, "structure": {"cell": {"a": 9.418, "b": 13.52, "c": 6.826, "beta": 122.11}, "sites": [["Ra", "4e", 0, 0.1376, 0.25], ["La", "4e", 0, 0.5034, 0.25], ["Cl", "8f", 0.111, 0.3296, 0.576], ["Cl", "8f", 0.2083, 0.0611, 0.7806]], "relaxed_in": "r²SCAN+rVV10", "starting_structure": "a guess, made by putting other elements into another crystal's structure, with its cell estimated from like compounds, by learned potentials and a fit to DFT's volumes"}, "ground_state": {"method": "r²SCAN+rVV10", "program": "dft", "energy_above_hull_meV_per_atom": 29, "band_gap_eV": 0.0, "band_gap_with_spin_orbit_eV": 0.0, "magnetic_order": "none"}, "notes_on_the_results": {"notes": ["The valence and conduction bands overlap, by at least 0.04 eV.", "When HSE06 is made self-consistent with spin–orbit coupling, any gap is still under 0.05 eV.", "The remaining notes are on the crystal's structure and ground state.", "The ground state's bands, in r²SCAN+rVV10, touch or overlap only slightly, and that functional can close a real gap."]}, "run_times": {"this_property": ["HSE06 single point with band energies (12 atoms, 40 k-points, bands at 5 k-points): 38 s on 32 vCPUs (Intel Xeon).", "HSE06+SOC single point with band energies (12 atoms, 40 k-points, bands at 2 k-points): 1.9 h on 32 vCPUs (Intel Xeon).", "Together these used 60 vCPU-hours."]}}